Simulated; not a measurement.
{"material": "amorphous C₄₁Si₃₀H₂₀N₉ at 2.098 g/cm³", "family": "covalent amorphous films", "design": {"base": "C", "second": "H", "second_percent": 20, "third": "Si", "third_percent": 30, "fourth": "N", "fourth_percent": 9, "packing": 81}, "nominal_atomic_percent": {"C": 41.0, "H": 20.0, "N": 9.0, "Si": 30.0}, "method": "One cell of this glass, which learned potentials quenched from the melt and DFT then relaxed. One cell's values scatter about the glass's. Springs hindered gas molecules from forming while it was hot, and where there is Si they also hinder any O from bonding to C or H. The density is an input. So fast a quench leaves far more dangling bonds than a real film has, and the composition may really crystallise or unmix. VASP then calculated the cells in r²SCAN+rVV10 at one k-point, without spin. A cell counts as relaxed if no force is over 0.15 eV/Å. A learned potential proposes how the ions follow a strain or a field, and directions in which it slides are pinned. That can leave one cell's modulus a fifth too high. The moduli are Voigt's averages, an upper bound. Neighbours are counted within 0.4 Å of the sum of their covalent radii but not across four-membered rings, and their means are over the atoms other than hydrogen. The mean bond length averages each kind of bond's median, and leaves out bonds to hydrogen. The formation energy is from the elements' crystals and molecules, whose runs had their own cutoff and k-meshes, with no correction. The electrons' responses are plain r²SCAN's. The spectrum is of independent electrons on a finer mesh, with the empty bands raised by HSE06's shift. The index is at 633 nm, from ε∞ in a finite field, with that spectrum's dispersion. A defect's absorption can pull a cell's index below √ε∞.", "check_against_measurements": {"summary": "Against measurements on deposited films, at their measured densities, this method's mean error, and its root-mean-square error in a change, were: Young's modulus 15% high and 31% (9 cases, and 4 with no value); index 31% high and 76% (10 cases, and 7 with no value); dielectric constant κ 4% low and 23% (13 cases, and 1 with no value). Over amorphous materials of all sorts, they were 1% high and 2% for 50 bond lengths, and 1% high and 13% for 53 coordination numbers. The index did no better than predicting no change. No formation energy or thermal conductivity was compared.", "properties": {"Young's modulus": {"bar": "missed, with an error in a change of 31%, against a bar of 22% and 143% for predicting no change", "least_change_taken_as_resolved": "37%"}, "dielectric constant κ": {"bar": "missed, with an error in a change of 23%, against a bar of 15% and 40% for predicting no change", "least_change_taken_as_resolved": "27%"}, "mean bond length": {"bar": "missed, with an error in a change of 2.7% among films, against a bar of 2% and 22% for predicting no change", "least_change_taken_as_resolved": "4%"}, "mean coordination number": {"bar": "missed, with an error in a change of 13% (15% among films), against a bar of 10% and 69% for predicting no change", "least_change_taken_as_resolved": "17%"}}, "failed": {"refractive index": "an error in a change of 76%, against a bar of 3.5% and 18% for predicting no change"}}, "atoms_in_the_cell": {"C": 48, "H": 23, "N": 11, "Si": 35}, "density_g_per_cm3": 2.098, "youngs_modulus_gpa": 124.958, "mean_coordination": 3.5, "mean_bond_length_angstrom": 1.807, "formation_energy_ev_per_atom": 0.074, "pressure_gpa": -1.853, "bulk_modulus_gpa": 79.141, "shear_modulus_gpa": 50.515, "hse06_gap_between_levels_at_gamma_ev": 0.293, "failures": ["It gave no response to a field. Its gap in r²SCAN is under 0.25 eV, which is too narrow for a finite field."], "structure_from_the_learned_potential": {"cubic_cell_side_angstrom": 11.119, "positions_angstrom": {"C": [[0.68, 5.205, 5.216], [10.626, 6.019, 2.275], [2.09, 1.135, 5.437], [10.182, 1.45, 0.196], [4.674, 5.972, 7.743], [10.067, 6.734, 8.743], [7.801, 7.487, 2.776], [6.852, 9.082, 9.449], [1.449, 2.822, 8.941], [5.432, 6.349, 2.793], [7.843, 9.645, 8.415], [9.144, 5.667, 4.856], [10.736, 0.265, 0.53], [3.748, 9.532, 5.561], [7.403, 2.745, 0.766], [9.762, 1.839, 9.855], [5.469, 7.955, 6.338], [2.269, 5.045, 0.374], [9.809, 7.105, 7.464], [1.307, 0.534, 6.598], [8.293, 3.698, 0.929], [6.393, 8.759, 5.565], [5.647, 6.694, 7.053], [3.318, 5.723, 7.482], [2.29, 7.196, 3.381], [7.86, 8.791, 5.43], [1.691, 3.764, 7.916], [2.578, 2.24, 0.804], [3.448, 5.462, 0.826], [4.426, 0.871, 8.828], [6.152, 0.94, 10.606], [5.43, 1.592, 9.673], [1.39, 2.436, 4.904], [10.697, 7.935, 4.632], [6.85, 5.996, 6.808], [4.182, 8.487, 6.423], [6.618, 9.938, 1.375], [9.882, 0.626, 5.226], [6.294, 7.388, 2.776], [2.72, 4.697, 8.182], [8.055, 5.149, 0.581], [10.043, 3.279, 6.505], [6.74, 1.622, 0.656], [0.559, 8.986, 5.06], [3.201, 2.659, 2.167], [3.079, 1.015, 0.509], [7.252, 4.713, 7.038], [10.183, 0.971, 8.634]], "H": [[3.158, 10.278, 6.119], [3.12, 1.377, 5.727], [2.824, 6.201, 6.643], [4.015, 3.361, 1.95], [5.783, 5.324, 2.934], [8.401, 5.303, 10.665], [7.308, 8.262, 10.005], [6.699, 4.0, 7.632], [6.017, 8.626, 8.911], [8.665, 1.852, 9.914], [10.724, 5.873, 8.877], [7.301, 10.346, 7.762], [3.881, 1.557, 8.182], [7.978, 1.584, 7.1], [6.984, 5.366, 0.556], [4.381, 5.018, 0.462], [3.299, 4.419, 9.062], [5.39, 2.68, 9.687], [5.102, 5.241, 8.422], [4.882, 0.108, 8.186], [10.036, 2.881, 9.683], [3.496, 8.086, 7.156], [7.512, 6.583, 6.192]], "N": [[10.069, 9.792, 7.119], [0.583, 0.509, 3.106], [0.027, 3.998, 0.31], [4.249, 9.759, 10.671], [10.351, 3.131, 3.035], [9.0, 7.946, 0.541], [0.417, 8.949, 2.044], [10.386, 9.398, 9.786], [0.498, 7.16, 11.008], [1.689, 11.015, 9.417], [9.175, 10.157, 2.792]], "Si": [[10.776, 10.512, 2.201], [6.602, 0.946, 4.441], [8.774, 4.421, 6.143], [1.602, 3.407, 10.775], [6.268, 0.555, 2.152], [0.96, 1.098, 8.34], [10.026, 3.052, 1.249], [8.232, 9.048, 1.759], [0.699, 3.64, 6.232], [5.389, 10.049, 4.678], [8.873, 6.53, 1.569], [3.737, 6.763, 2.11], [8.784, 8.67, 7.059], [2.27, 8.917, 4.403], [0.382, 7.516, 3.018], [8.52, 10.667, 4.399], [5.995, 10.164, 10.746], [1.327, 8.589, 0.596], [0.018, 10.49, 6.0], [0.552, 5.615, 0.747], [2.149, 0.06, 3.75], [9.563, 10.359, 8.654], [2.314, 3.434, 3.583], [9.453, 1.606, 6.885], [3.837, 0.826, 2.218], [10.453, 4.801, 3.734], [3.624, 8.861, 0.945], [10.928, 1.764, 4.06], [2.238, 5.552, 4.29], [10.139, 7.812, 10.321], [8.749, 7.497, 4.378], [5.416, 9.047, 2.5], [3.285, 0.022, 10.083], [0.551, 10.292, 10.462], [10.592, 6.469, 5.818]]}}, "structure_relaxed_by_dft": {"cubic_cell_side_angstrom": 11.119, "positions_angstrom": {"C": [[0.685, 5.222, 5.223], [10.635, 6.035, 2.267], [2.116, 1.127, 5.417], [10.186, 1.454, 0.183], [4.644, 5.969, 7.735], [10.057, 6.701, 8.753], [7.81, 7.509, 2.784], [6.848, 9.059, 9.458], [1.454, 2.809, 8.926], [5.458, 6.332, 2.786], [7.827, 9.638, 8.433], [9.143, 5.67, 4.851], [10.756, 0.261, 0.49], [3.75, 9.551, 5.572], [7.42, 2.741, 0.78], [9.758, 1.854, 9.844], [5.449, 7.939, 6.333], [2.284, 5.062, 0.35], [9.786, 7.08, 7.476], [1.301, 0.531, 6.566], [8.298, 3.709, 0.911], [6.379, 8.746, 5.574], [5.621, 6.676, 7.042], [3.264, 5.775, 7.52], [2.3, 7.195, 3.355], [7.843, 8.771, 5.438], [1.664, 3.774, 7.935], [2.6, 2.246, 0.8], [3.483, 5.385, 0.844], [4.468, 0.85, 8.82], [6.21, 0.921, 10.595], [5.459, 1.573, 9.68], [1.402, 2.454, 4.915], [10.675, 7.933, 4.648], [6.824, 5.959, 6.773], [4.17, 8.511, 6.442], [6.627, 9.95, 1.396], [9.886, 0.665, 5.23], [6.306, 7.391, 2.784], [2.674, 4.751, 8.23], [8.041, 5.171, 0.616], [10.034, 3.297, 6.553], [6.741, 1.621, 0.684], [0.558, 9.003, 5.03], [3.231, 2.668, 2.176], [3.095, 1.013, 0.501], [7.202, 4.67, 6.967], [10.196, 0.967, 8.642]], "H": [[3.111, 10.284, 6.094], [3.135, 1.388, 5.736], [2.752, 6.274, 6.701], [4.069, 3.344, 1.962], [5.8, 5.298, 2.919], [8.371, 5.344, 10.693], [7.304, 8.23, 10.013], [6.65, 3.945, 7.556], [6.002, 8.607, 8.924], [8.658, 1.835, 9.894], [10.73, 5.842, 8.881], [7.288, 10.341, 7.773], [3.938, 1.526, 8.144], [7.974, 1.571, 7.124], [6.967, 5.404, 0.619], [4.396, 4.885, 0.486], [3.268, 4.471, 9.1], [5.38, 2.662, 9.721], [5.07, 5.218, 8.402], [4.919, 0.058, 8.203], [10.005, 2.904, 9.648], [3.496, 8.16, 7.22], [7.471, 6.527, 6.12]], "N": [[10.019, 9.822, 7.092], [0.595, 0.531, 3.121], [0.054, 3.995, 0.33], [4.26, 9.759, 10.688], [10.358, 3.156, 3.045], [9.013, 7.97, 0.552], [0.421, 8.973, 2.05], [10.411, 9.364, 9.73], [0.512, 7.182, 11.016], [1.721, 10.975, 9.376], [9.19, 10.194, 2.79]], "Si": [[10.791, 10.549, 2.18], [6.585, 0.961, 4.457], [8.771, 4.411, 6.113], [1.615, 3.416, 10.789], [6.243, 0.565, 2.173], [0.964, 1.064, 8.326], [10.017, 3.044, 1.242], [8.245, 9.07, 1.768], [0.694, 3.646, 6.228], [5.376, 10.065, 4.682], [8.884, 6.545, 1.583], [3.771, 6.732, 2.068], [8.772, 8.657, 7.069], [2.268, 8.921, 4.346], [0.365, 7.531, 3.031], [8.523, 10.684, 4.399], [6.012, 10.153, 10.757], [1.341, 8.597, 0.617], [11.11, 10.481, 5.973], [0.575, 5.625, 0.756], [2.18, 0.084, 3.725], [9.552, 10.363, 8.652], [2.287, 3.453, 3.557], [9.453, 1.611, 6.913], [3.848, 0.836, 2.2], [10.468, 4.832, 3.727], [3.654, 8.844, 0.961], [10.937, 1.786, 4.062], [2.266, 5.565, 4.305], [10.138, 7.807, 10.32], [8.752, 7.501, 4.383], [5.44, 9.052, 2.534], [3.303, 0.021, 10.078], [0.545, 10.285, 10.431], [10.574, 6.471, 5.833]]}}, "run_times": ["melt and quenches on learned NEPs in LAMMPS, and an anneal on PET-MAD-S 1.6, 6 runs (117 to 118 atoms): 5,732 to 5,913 s each on 4 vCPUs (AMD EPYC).", "r²SCAN+rVV10 relaxation in VASP, 6 runs (117 to 118 atoms): 422 to 1,799 s each on 16 vCPUs (AMD EPYC, Intel Xeon).", "r²SCAN response to a field in VASP, with no result, 2 runs: 79 to 99 s each on 16 vCPUs (AMD EPYC).", "r²SCAN+rVV10 elastic constants in VASP, 6 runs (117 to 118 atoms): 645 to 2,577 s each on 16 vCPUs (AMD EPYC, Intel Xeon).", "HSE06 levels in VASP, 4 runs (117 atoms): 106 to 1,684 s each on 16 vCPUs (AMD EPYC, Intel Xeon).", "r²SCAN optical spectrum in VASP, 4 runs (117 atoms): 308 to 942 s each on 16 vCPUs (AMD EPYC, Intel Xeon).", "r²SCAN response to a field in VASP, 2 runs (117 atoms): 1,243 to 2,154 s each on 16 vCPUs (AMD EPYC).", "r²SCAN response to a field in VASP (again, by damped steps, as the Born charges had missed their sum rule), 2 runs (117 atoms): 5,593 to 5,683 s each on 16 vCPUs (AMD EPYC).", "r²SCAN+rVV10 force constants in VASP, 2 runs (117 atoms): 502 to 1,058 s each on 16 vCPUs (AMD EPYC, Intel Xeon)."]}